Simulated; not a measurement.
{"material": "amorphous SiO₂/largely crystalline HfO₂ with an oxide layer of 50% B and 50% La", "family": "dipole layers between amorphous silica and largely crystalline hafnia", "design": {"dopant": "B", "codopant": "La", "share": 50}, "added_cations_1e14_per_cm2": {"B": 3.63, "La": 3.63}, "method": "Learned potentials made this structure. NEP89 quenched the two films, and PET-MAD relaxed them, and then, with every mass set to 25 u, melted the middle of the stack at 5000 K, held it at 3200 K for 4.5 ps, cooled it to 1400 K in 9 ps and then to 100 K, and relaxed it. r²SCAN at 500 eV (PAW, Γ point, dipole correction) then relaxed it for up to 12 steps, towards 0.12 eV/Å. Atoms tagged 0 stayed where the potentials put them, and those tagged 2 moved as one body. The undoped stacks' and crystalline oxides' values were calculated beforehand in the DFT code, with the same PAW files. A threshold shift is the vacuum step of a blank, which is the same stack with a layer of HfO₂, less this stack's.", "check_against_measurements": "This method missed its check: for six elements, differences between mean shifts were 0.32 V off, where 0.25 was allowed and predicting no change gives 0.44. That supports a large change's direction, and not its size. The other quantities are unchecked.", "limits": "There is no silicon channel, gate metal or fixed charge, and the layer was put at the interface by hand. The potentials have no explicit long-range electrostatics. PET-MAD's energies favour large dipoles more than r²SCAN's do, so it probably exaggerates differences between layers. The slab's free faces can set its gap. The melt's height is fixed by an assumed volume for each oxide, which the added thickness mostly repeats.", "note": "This is one small glass. Its step scatters from glass to glass by 0.6 to 1.2 V, depending on the layer, so only the mean of many is a prediction. A state's shares are as the DFT code divides it among the atoms, and another division would give other shares.", "zero_of_the_shifts": "The blank only adds HfO₂ to HfO₂, which should shift nothing, yet its vacuum step lies 0.26 ± 0.05 V from that of the stack with no layer, for an unknown cause. So the zero of these shifts is unsure by about that much, and those from the blank were mostly more negative than the measured ones.", "threshold_shift_of_all_cells_V": {"mean": -0.439, "standard_error": 0.071, "cells": 127, "mean_from_the_stack_with_no_layer": -0.179}, "r2SCAN": {"vacuum_step_hafnia_less_silica_eV": 0.811, "slab_gap_eV": 3.201, "highest_filled_state_shares": {"O": 0.96, "Si": 0.0, "Hf": 0.04, "B": 0.0, "La": 0.0}, "lowest_empty_state_shares": {"O": 0.71, "Si": 0.19, "Hf": 0.01, "B": 0.01, "La": 0.09}, "threshold_shift_V": -2.81, "largest_force_left_eV_per_angstrom": 0.081, "dopants": {"B": {"effective_coordination_number": 2.99, "oxygen_bond_angstrom": 1.374, "share_of_its_oxygens_on_Si": 0.17, "share_of_its_oxygens_on_Hf": 0.75}, "La": {"effective_coordination_number": 4.84, "oxygen_bond_angstrom": 2.386, "share_of_its_oxygens_on_Si": 0.0, "share_of_its_oxygens_on_Hf": 0.88}}, "Si_O_Si_bridges": 47, "oxygens_on_one_Si": 2, "O_O_bonds": 0}, "HSE06_on_that_structure": {"vacuum_step_hafnia_less_silica_eV": 0.805, "slab_gap_eV": 4.133}, "structure_from_the_learned_potentials": {"cell_angstrom": [10.5, 10.5, 29.0], "elements": "O O O O Si O O Si O O O Si O O Si O O Si O O O O O O O O O O Si O Si O Si O O Si O Si O O O O Si O Si O O Si O O Si Si Si O O Si O O O O O Si Si O Si Si O Si Si Si O O O O O O O O O O O Hf Hf O Hf Hf O O O O O O O O O O O O O Hf O Hf O Hf O O O Hf O O O O Hf O O O O O Hf O Hf O Hf Hf Hf Hf Hf Hf Hf Hf O O O Hf Hf O O Hf O O O Hf O Hf B O La O B O O La O B O B La La O O O O O O", "tags": "10111101010011110011001101001001100010001001010101010111000000010100100111211111222121211122212122222212121112221111221211211111212212222222111211111111111111111111", "positions_angstrom": [[1.033, 1.922, 9.809], [8.316, 8.392, 5.364], [2.566, 5.927, 15.805], [1.383, 0.4, 11.895], [1.221, 1.953, 11.428], [8.759, 4.758, 12.22], [6.318, 6.711, 5.185], [4.091, 2.587, 11.525], [1.421, 1.264, 5.439], [6.702, 0.53, 10.141], [6.534, 1.057, 5.864], [5.37, 5.598, 5.877], [4.689, 9.39, 10.251], [4.414, 5.064, 9.424], [8.91, 8.753, 11.311], [10.441, 2.696, 12.075], [9.181, 1.003, 5.506], [1.27, 0.757, 8.736], [7.895, 2.272, 11.698], [8.533, 10.181, 11.968], [0.269, 9.429, 5.64], [5.67, 9.144, 5.672], [8.294, 7.44, 12.098], [3.338, 7.435, 9.082], [2.613, 5.385, 7.48], [6.728, 5.615, 10.823], [7.86, 4.992, 8.041], [8.038, 2.604, 7.222], [5.131, 5.387, 10.833], [3.978, 0.631, 5.64], [2.709, 4.539, 6.096], [9.177, 6.167, 10.01], [3.806, 8.052, 10.519], [3.137, 3.019, 6.393], [5.168, 0.045, 7.938], [8.206, 8.943, 8.264], [1.329, 9.839, 9.509], [0.126, 0.5, 6.023], [1.202, 4.577, 5.504], [2.591, 0.856, 7.809], [2.518, 2.879, 11.639], [9.595, 8.329, 7.686], [6.825, 8.054, 5.947], [4.542, 6.834, 11.331], [2.78, 1.459, 6.308], [4.401, 1.586, 10.247], [8.992, 4.563, 5.702], [8.202, 6.019, 11.305], [10.44, 6.802, 5.712], [4.407, 1.819, 12.938], [10.389, 5.257, 6.184], [1.317, 9.49, 11.09], [3.793, 6.082, 8.321], [0.0, 8.628, 11.418], [9.275, 3.641, 9.868], [7.368, 0.75, 11.597], [3.939, 5.173, 5.208], [8.042, 10.459, 7.699], [7.034, 8.044, 7.576], [0.086, 0.824, 7.635], [4.993, 6.322, 7.278], [9.786, 8.22, 6.07], [7.77, 4.099, 6.692], [8.239, 8.793, 9.851], [9.235, 4.966, 8.911], [5.192, 0.281, 9.565], [6.305, 4.276, 6.034], [5.329, 0.082, 6.314], [9.1, 3.324, 11.449], [7.97, 1.132, 6.587], [10.423, 5.112, 7.819], [2.558, 8.523, 11.426], [8.945, 3.368, 16.136], [7.522, 5.121, 19.243], [5.693, 7.056, 23.76], [9.532, 7.007, 20.158], [4.122, 4.871, 17.98], [5.258, 2.727, 15.73], [7.734, 1.593, 18.851], [3.231, 3.939, 14.806], [8.455, 1.805, 21.998], [1.735, 8.802, 23.387], [4.322, 0.053, 22.287], [10.24, 2.192, 17.933], [9.569, 3.555, 22.287], [5.559, 5.151, 19.565], [5.734, 5.299, 21.804], [3.239, 10.298, 16.468], [9.795, 8.376, 17.827], [9.69, 5.357, 17.916], [8.135, 7.051, 23.813], [2.883, 0.052, 23.811], [3.206, 5.303, 21.999], [7.886, 6.891, 16.39], [0.442, 7.054, 23.759], [4.491, 3.567, 20.172], [5.693, 3.552, 23.762], [0.485, 8.801, 21.802], [2.883, 3.552, 23.815], [1.735, 5.302, 23.387], [8.134, 0.052, 23.811], [6.987, 8.801, 23.388], [6.42, 3.566, 17.585], [1.735, 1.8, 23.387], [1.386, 6.938, 19.032], [0.483, 5.303, 21.8], [10.002, 0.094, 20.116], [0.148, 8.723, 19.621], [4.862, 10.408, 19.848], [3.206, 1.804, 21.998], [8.457, 8.802, 21.998], [8.455, 5.304, 21.997], [0.25, 2.262, 15.959], [2.272, 2.425, 16.897], [4.967, 7.597, 15.187], [2.401, 1.436, 19.455], [8.134, 3.554, 23.814], [5.733, 1.794, 21.805], [3.3, 1.84, 15.263], [0.483, 1.794, 21.803], [3.233, 3.204, 18.612], [9.955, 0.485, 15.704], [6.986, 1.801, 23.389], [8.114, 6.967, 18.384], [4.949, 9.292, 16.02], [0.316, 5.391, 19.6], [0.444, 1.886, 19.731], [3.386, 10.494, 18.527], [4.32, 3.554, 22.291], [6.674, 10.474, 18.916], [2.883, 7.052, 23.812], [5.734, 8.8, 21.804], [1.724, 9.475, 18.698], [9.572, 0.053, 22.286], [6.986, 5.302, 23.389], [3.206, 8.802, 21.997], [0.443, 3.554, 23.756], [4.321, 7.054, 22.288], [5.693, 0.054, 23.76], [0.442, 0.053, 23.759], [4.567, 6.988, 19.975], [8.438, 3.363, 18.195], [6.334, 0.409, 12.791], [9.572, 7.053, 22.285], [5.562, 2.63, 17.04], [4.793, 1.768, 17.864], [8.835, 9.186, 15.777], [5.902, 6.784, 18.112], [5.194, 0.787, 13.389], [6.559, 10.012, 16.917], [4.723, 0.197, 14.499], [1.604, 7.799, 16.815], [4.874, 4.007, 11.656], [4.894, 7.509, 18.742], [4.272, 8.497, 17.997], [2.193, 4.714, 15.272], [9.392, 5.52, 15.3], [4.956, 5.396, 15.891], [9.631, 3.506, 20.102], [1.588, 3.848, 19.453], [7.544, 8.755, 19.174], [1.584, 1.702, 14.471], [10.451, 7.578, 15.26], [0.884, 4.293, 15.294]]}, "structure_after_r2SCAN": {"cell_angstrom": [10.5, 10.5, 29.0], "elements": "O O O O Si O O Si O O O Si O O Si O O Si O O O O O O O O O O Si O Si O Si O O Si O Si O O O O Si O Si O O Si O O Si Si Si O O Si O O O O O Si Si O Si Si O Si Si Si O O O O O O O O O O O Hf Hf O Hf Hf O O O O O O O O O O O O O Hf O Hf O Hf O O O Hf O O O O Hf O O O O O Hf O Hf O Hf Hf Hf Hf Hf Hf Hf Hf O O O Hf Hf O O Hf O O O Hf O Hf B O La O B O O La O B O B La La O O O O O O", "tags": "10111101010011110011001101001001100010001001010101010111000000010100100111211111222121211122212122222212121112221111221211211111212212222222111211111111111111111111", "positions_angstrom": [[1.016, 1.897, 9.824], [8.316, 8.392, 5.364], [2.378, 5.804, 15.657], [1.355, 0.357, 11.868], [1.203, 1.922, 11.461], [8.75, 4.771, 12.203], [6.318, 6.711, 5.185], [4.076, 2.548, 11.509], [1.421, 1.264, 5.439], [6.69, 0.539, 10.142], [6.534, 1.057, 5.864], [5.37, 5.598, 5.877], [4.702, 9.365, 10.238], [4.423, 5.051, 9.397], [8.9, 8.761, 11.295], [10.412, 2.684, 12.058], [9.181, 1.003, 5.506], [1.27, 0.757, 8.736], [7.859, 2.297, 11.683], [8.577, 10.223, 11.89], [0.269, 9.429, 5.64], [5.67, 9.144, 5.672], [8.256, 7.455, 12.067], [3.343, 7.432, 9.073], [2.613, 5.385, 7.48], [6.719, 5.605, 10.812], [7.86, 4.992, 8.041], [8.038, 2.604, 7.222], [5.123, 5.36, 10.818], [3.978, 0.631, 5.64], [2.709, 4.539, 6.096], [9.16, 6.176, 9.99], [3.81, 8.038, 10.519], [3.137, 3.019, 6.393], [5.168, 0.045, 7.938], [8.206, 8.943, 8.264], [1.335, 9.822, 9.477], [0.126, 0.5, 6.023], [1.202, 4.577, 5.504], [2.591, 0.856, 7.809], [2.506, 2.848, 11.627], [9.595, 8.329, 7.686], [6.825, 8.054, 5.947], [4.529, 6.804, 11.314], [2.78, 1.459, 6.308], [4.361, 1.563, 10.203], [8.992, 4.563, 5.702], [8.191, 6.027, 11.29], [10.44, 6.802, 5.712], [4.428, 1.758, 12.874], [10.389, 5.257, 6.184], [1.306, 9.459, 11.061], [3.793, 6.082, 8.321], [-0.014, 8.586, 11.353], [9.272, 3.645, 9.86], [7.364, 0.762, 11.603], [3.939, 5.173, 5.208], [8.042, 10.459, 7.699], [7.034, 8.044, 7.576], [0.086, 0.824, 7.635], [4.993, 6.322, 7.278], [9.786, 8.22, 6.07], [7.77, 4.099, 6.692], [8.209, 8.781, 9.839], [9.235, 4.966, 8.911], [5.188, 0.269, 9.57], [6.305, 4.276, 6.034], [5.329, 0.082, 6.314], [9.08, 3.327, 11.445], [7.97, 1.132, 6.587], [10.423, 5.112, 7.819], [2.555, 8.507, 11.409], [8.77, 3.327, 16.005], [7.337, 5.007, 19.137], [5.486, 6.936, 23.639], [9.33, 6.896, 20.037], [3.897, 4.775, 17.877], [5.136, 2.592, 15.605], [7.561, 1.481, 18.673], [3.098, 3.82, 14.687], [8.249, 1.684, 21.877], [1.529, 8.681, 23.266], [4.115, -0.068, 22.166], [10.066, 2.066, 17.771], [9.363, 3.434, 22.166], [5.376, 5.033, 19.473], [5.527, 5.179, 21.683], [3.068, 10.172, 16.334], [9.632, 8.266, 17.742], [9.506, 5.264, 17.794], [7.928, 6.93, 23.692], [2.676, -0.068, 23.69], [3.0, 5.183, 21.878], [7.707, 6.808, 16.284], [0.236, 6.934, 23.638], [4.302, 3.446, 20.05], [5.486, 3.432, 23.641], [0.279, 8.68, 21.681], [2.677, 3.432, 23.694], [1.528, 5.182, 23.266], [7.928, -0.069, 23.69], [6.781, 8.681, 23.267], [6.213, 3.473, 17.49], [1.529, 1.68, 23.266], [1.202, 6.802, 18.948], [0.277, 5.183, 21.679], [9.808, -0.029, 19.985], [-0.012, 8.608, 19.538], [4.647, 10.288, 19.722], [3.0, 1.683, 21.877], [8.251, 8.681, 21.877], [8.248, 5.183, 21.876], [0.071, 2.202, 15.802], [2.087, 2.334, 16.769], [4.836, 7.454, 15.066], [2.173, 1.315, 19.298], [7.928, 3.434, 23.693], [5.527, 1.674, 21.684], [3.152, 1.72, 15.203], [0.276, 1.673, 21.682], [3.031, 3.104, 18.526], [9.664, 0.532, 15.379], [6.78, 1.68, 23.268], [7.933, 6.854, 18.287], [4.779, 9.144, 15.915], [0.116, 5.273, 19.507], [0.225, 1.767, 19.604], [3.188, 10.383, 18.399], [4.114, 3.433, 22.17], [6.478, 10.38, 18.83], [2.677, 6.932, 23.691], [5.528, 8.68, 21.683], [1.549, 9.338, 18.581], [9.365, -0.067, 22.164], [6.78, 5.182, 23.268], [3.0, 8.682, 21.876], [0.236, 3.434, 23.635], [4.115, 6.934, 22.167], [5.487, -0.067, 23.639], [0.236, -0.068, 23.638], [4.35, 6.866, 19.85], [8.254, 3.273, 18.056], [6.359, 0.368, 12.794], [9.365, 6.933, 22.164], [5.384, 2.515, 16.932], [4.585, 1.666, 17.736], [8.681, 9.167, 15.802], [5.722, 6.66, 18.02], [5.168, 0.703, 13.351], [6.336, 9.918, 16.83], [4.629, 0.047, 14.378], [1.444, 7.659, 16.738], [4.863, 3.972, 11.613], [4.691, 7.376, 18.622], [4.068, 8.348, 17.854], [2.037, 4.59, 15.108], [9.239, 5.486, 15.219], [4.806, 5.271, 15.83], [9.419, 3.385, 19.956], [1.384, 3.73, 19.355], [7.351, 8.659, 19.022], [1.485, 1.588, 14.322], [10.279, 7.561, 15.17], [0.722, 4.174, 15.076]]}, "run_times": ["melt and quench of 2 cells with the learned potential PET-MAD, 64 runs (164 atoms): 2,577 to 6,967 s each on 4 vCPUs (AMD EPYC, Intel Xeon).", "r²SCAN relaxation, 128 runs (164 atoms): 108 to 1,309 s each on 16 vCPUs (AMD EPYC, Intel Xeon).", "HSE06 single point, 4 runs (164 atoms): 462 to 639 s each on 16 vCPUs (AMD EPYC)."]}